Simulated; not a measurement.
{"formula": "BaSc(AsO4)2", "space_group": "C2/m", "property": "relaxed structure and formation energy", "method": {"name": "r²SCAN", "program": "dft", "known_error": "On oxides and halides in our tests, it missed measured formation enthalpies by 0.07 eV per atom and volumes by 1% on average. Its competing phases and elements may have used any of our builds. Put on one zero, their energies agreed within 0.13 meV per atom in nine of ten, but about one magnetic run in fifty ended in another state."}, "notes": ["A learned potential took the relaxation's first steps, and DFT finished it. No distortion of lower symmetry was looked for, except any that an order of spins or orbitals brings, so the crystal may be unstable against one.", "The hull is built from a list of measured and predicted phases of these elements, in the same method. Most of those were relaxed by a learned potential and then loosely by DFT, which in a few left the potential's cell as it was.", "In our tests the cohesive energies of 22 transition metals missed by 0.4 eV per atom on average, and a compound carries its elements' errors in proportion.", "The states at the Fermi level are averaged over about 0.1 eV.", "A label such as O1 counts that element's sites, in the structure's order.", "The formation energy is relative to bcc Ba, hcp Sc (ferromagnetic in r²SCAN, unlike the real metal; the moments lower that metal by about 40 meV per Sc atom), black As (not its usual form) and O₂ molecules.", "Our list of phases has no other structure of this formula, so none was compared.", "r²SCAN can give a metal moments that are too large, or that the real one lacks, and can choose the wrong order."], "caution": "Some of these results are doubtful; see the notes after them.", "structure": {"cell": {"a": 8.452, "b": 5.559, "c": 7.955, "beta": 93.81}, "sites": [["Ba", "2a", 0, 0, 0], ["Sc", "2c", 0, 0, 0.5], ["As", "4i", 0.3795, 0, 0.713], ["O", "4i", 0.247, 0, 0.5413], ["O", "4i", 0.3067, 0, 0.9028], ["O", "8j", 0.0096, 0.2498, 0.3043]], "relaxed_in": "r²SCAN", "before_relaxation": {"source": "a calculated one from the Alexandria database", "space_group": "C2/m", "cell": {"a": 8.763, "b": 5.65, "c": 8.042, "beta": 92.31}, "sites": [["Ba", "2a", 0, 0, 0], ["Sc", "2c", 0, 0, 0.5], ["As", "4i", 0.3685, 0, 0.713], ["O", "4i", 0.2342, 0, 0.5518], ["O", "4i", 0.3022, 0, 0.9101], ["O", "8j", 0.0205, 0.2499, 0.3044]]}}, "values": {"formation_energy_eV_per_atom": -2.165, "energy_above_hull_meV_per_atom": 117, "cohesive_energy_eV_per_atom": 5.04, "band_gap_eV": 0.0, "states_at_fermi_level_per_eV_per_atom": 0.36, "unenhanced_sommerfeld_coefficient_mJ_per_K2_per_mol_of_atoms": 0.84, "density_g_per_cm3": 4.1, "volume_Å3_per_atom": 15.54, "magnetic_order": "ferromagnetic", "kind_of_order_is_decided_in_this_method": false, "net_moment_μB_per_formula_unit": 1.0, "dimensions_of_bonding": 3, "is_polar": false, "nearest_neighbours_Å": {"As–O": 1.67, "Sc–O": 2.09, "Ba–O": 2.75}, "neighbours": {"Ba": "10 O (2 at 2.75, 4 at 2.79 and 4 at 3.29 Å)", "Sc": "6 O at 2.09 Å [ScO₆ octahedron, angles 83 to 97°]", "As": "4 O (1 at 1.67, 2 at 1.69 and 1 at 1.71 Å) [AsO₄ tetrahedron, angles 106 to 118°]", "O1": "1 As at 1.71 Å and 1 Sc at 2.09 Å (As–O–Sc 136°)", "O2": "1 As at 1.67 Å and 3 Ba (1 at 2.75 and 2 at 3.29 Å)", "O3": "1 As at 1.69 Å, 1 Sc at 2.09 Å (As–O–Sc 131°) and 1 Ba at 2.79 Å"}, "shortest_distances_of_other_pairs_Å": {"Ba–Sc": 3.98}, "lowest_mixture_of_other_formulas": [{"formula": "ScAsO4", "space_group": "I4_1/amd", "share_of_atoms": 0.5, "formation_energy_eV_per_atom": -2.471, "structure_is_from": "the Materials Project"}, {"formula": "Ba2As2O7", "space_group": "P-1", "share_of_atoms": 0.458, "formation_energy_eV_per_atom": -2.28, "structure_is_from": "the Materials Project"}, {"formula": "O2", "space_group": "C2/m", "share_of_atoms": 0.042, "formation_energy_eV_per_atom": -0.028, "structure_is_from": "the Materials Project"}], "energy_above_that_mixture_meV_per_atom": 117}, "notes_on_the_results": {"notes": ["Through its 10 O, Ba shares edges with 6 Ba, 2 Sc and 4 As, and corners with 2 As. Through its 6 O, Sc shares edges with 2 Ba, and corners with 6 As. Through its 4 O, As shares edges with 2 Ba, and corners with 1 Ba and 3 Sc.", "The magnetic order is undecided, since the lowest states are too close to rank with confidence.", "Its Fermi level lies about 0.5 eV below a gap of about 4.4 eV, with 1 hole between them for every 12 atoms. The crystal's carriers and moments are those of holes in its anions' p bands. A functional without exact exchange spreads such holes too far, and so can a hybrid on the same symmetric structure. A real crystal would probably trap them, on single anions or in bonds between two, and not be a magnetic metal."]}, "run_times": {"relaxation_and_ground_state": ["The learned potential PET-MAD, first guess at the structure, which DFT may not use (12 atoms): 15 s on 4 vCPUs (AMD EPYC).", "r²SCAN single point, 2 runs (12 atoms): 10 s (144 k-points, light settings) and 12 s (48 k-points, spin-polarised) on 4 vCPUs (AMD EPYC).", "r²SCAN single point, 17 runs (spin-polarised): from 7 s (12 atoms, 144 k-points, light settings) to 44 s (24 atoms, 240 k-points) on 16 vCPUs (AMD EPYC), summing to 5.3 min.", "r²SCAN relaxation, 4 runs: from 17 s (12 atoms, 240 k-points, 6 steps) to 60 s (24 atoms, 120 k-points, spin-polarised, 7 steps) on 16 vCPUs (AMD EPYC), summing to 2.3 min.", "r²SCAN single point with band energies, 3 runs (12 atoms, 480 k-points, spin-polarised): from 19 s (bands at 37 k-points) to 42 s (bands at 356 k-points) on 16 vCPUs (AMD EPYC), summing to 85 s.", "Together these used 2.4 vCPU-hours."]}}